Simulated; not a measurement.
{"formula": "C16H16N2OS", "space_group": "P-1", "property": "electric field gradients and quadrupole couplings", "method": {"name": "r²SCAN+rVV10", "program": "dft", "known_error": "In our tests on 74 crystals, 83 quadrupole couplings of various elements lay typically 10% from the measured ones, and within 25% four times in five, though small ones can be far off."}, "notes": ["The gradients are for atoms at rest. Vzz is the tensor's principal value of largest size. A coupling is the size of eQVzz/h, for the isotope's tabulated quadrupole moment Q (Stone, IAEA, INDC(NDS)-0833, 2021). A site's number counts its element's sites in the structure's order.", "Our tests had no ²H, and no ¹⁴N in a molecule. Where water or a CH₃, NH₃ or NH₄ group turns, a measured coupling is an average, and can be far smaller.", "The remaining notes are on the crystal's structure and ground state.", "In a crystal of molecules, the gap in r²SCAN+rVV10 was typically 35 to 45% narrower than by G₀W₀ in our tests."], "caution": "Some of these results are doubtful; see the notes after them.", "structure": {"cell": {"a": 6.268, "b": 9.777, "c": 11.304, "alpha": 78.62, "beta": 91.14, "gamma": 88.59}, "sites": [["C", "2i", 0.014, 0.1074, 0.3255], ["C", "2i", -0.0016, 0.7856, 0.194], ["C", "2i", 0.0098, 0.6211, 0.8038], ["C", "2i", 0.0298, 0.6591, 0.4005], ["C", "2i", 0.1118, 0.6924, 0.2845], ["C", "2i", 0.1593, 0.2917, 0.1782], ["C", "2i", 0.1674, 0.2863, 0.576], ["C", "2i", 0.17, 0.1551, 0.2429], ["C", "2i", 0.1567, 0.8066, 0.6541], ["C", "2i", 0.1676, 0.6686, 0.721], ["C", "2i", 0.1998, 0.1594, 0.7822], ["C", "2i", 0.2832, 0.1974, 0.6673], ["C", "2i", 0.3192, 0.0579, 0.8789], ["C", "2i", 0.3215, 0.8648, 0.5653], ["C", "2i", 0.3485, 0.5734, 0.7052], ["C", "2i", 0.403, 0.6036, 0.1695], ["H", "2i", 0.0213, -0.0001, 0.3741], ["H", "2i", 0.018, 0.5144, 0.8543], ["H", "2i", 0.0623, 0.8137, 0.1048], ["H", "2i", 0.122, 0.5901, 0.4712], ["H", "2i", 0.2325, 0.3149, 0.4866], ["H", "2i", 0.2988, 0.9506, 0.8666], ["H", "2i", 0.2796, 0.3291, 0.1128], ["H", "2i", 0.2994, 0.085, 0.2283], ["H", "2i", 0.3037, 0.9781, 0.5422], ["H", "2i", 0.2623, 0.0641, 0.9684], ["H", "2i", 0.3031, 0.8236, 0.4827], ["H", "2i", 0.3645, 0.5094, 0.8894], ["H", "2i", 0.3761, 0.5662, 0.347], ["H", "2i", 0.439, 0.1563, 0.6494], ["H", "2i", 0.4898, 0.0778, 0.8778], ["H", "2i", 0.4837, 0.8365, 0.5999], ["O", "2i", 0.4302, 0.5721, 0.6074], ["N", "2i", 0.307, 0.6246, 0.2695], ["N", "2i", 0.4199, 0.4868, 0.8109], ["S", "2i", 0.3303, 0.6704, 0.0259]], "relaxed_in": "r²SCAN+rVV10", "starting_structure": "a measured one from the Crystallography Open Database"}, "values": {"sites": {"C1": {"Vzz_1e21_V_per_m2": 2.8, "asymmetry": 0.14}, "C2": {"Vzz_1e21_V_per_m2": 2.38, "asymmetry": 0.39}, "C3": {"Vzz_1e21_V_per_m2": 3.14, "asymmetry": 0.18}, "C4": {"Vzz_1e21_V_per_m2": 2.28, "asymmetry": 0.33}, "C5": {"Vzz_1e21_V_per_m2": -3.21, "asymmetry": 0.11}, "C6": {"Vzz_1e21_V_per_m2": 2.98, "asymmetry": 0.03}, "C7": {"Vzz_1e21_V_per_m2": 3.13, "asymmetry": 0.07}, "C8": {"Vzz_1e21_V_per_m2": 3.31, "asymmetry": 0.17}, "C9": {"Vzz_1e21_V_per_m2": 3.15, "asymmetry": 0.24}, "C10": {"Vzz_1e21_V_per_m2": 1.68, "asymmetry": 0.9}, "C11": {"Vzz_1e21_V_per_m2": 3.17, "asymmetry": 0.24}, "C12": {"Vzz_1e21_V_per_m2": 2.39, "asymmetry": 0.27}, "C13": {"Vzz_1e21_V_per_m2": 0.68, "asymmetry": 0.06}, "C14": {"Vzz_1e21_V_per_m2": 0.89, "asymmetry": 0.43}, "C15": {"Vzz_1e21_V_per_m2": 3.4, "asymmetry": 0.76}, "C16": {"Vzz_1e21_V_per_m2": -2.12, "asymmetry": 0.89}, "H1": {"Vzz_1e21_V_per_m2": 2.85, "asymmetry": 0.07, "isotope": "2H", "quadrupole_coupling_size_MHz": 0.197, "highest_NQR_line_MHz": 0.151}, "H2": {"Vzz_1e21_V_per_m2": 2.79, "asymmetry": 0.06, "isotope": "2H", "quadrupole_coupling_size_MHz": 0.193, "highest_NQR_line_MHz": 0.148}, "H3": {"Vzz_1e21_V_per_m2": 2.85, "asymmetry": 0.08, "isotope": "2H", "quadrupole_coupling_size_MHz": 0.197, "highest_NQR_line_MHz": 0.152}, "H4": {"Vzz_1e21_V_per_m2": 2.8, "asymmetry": 0.1, "isotope": "2H", "quadrupole_coupling_size_MHz": 0.193, "highest_NQR_line_MHz": 0.15}, "H5": {"Vzz_1e21_V_per_m2": 2.85, "asymmetry": 0.06, "isotope": "2H", "quadrupole_coupling_size_MHz": 0.197, "highest_NQR_line_MHz": 0.151}, "H6": {"Vzz_1e21_V_per_m2": 2.75, "asymmetry": 0.02, "isotope": "2H", "quadrupole_coupling_size_MHz": 0.19, "highest_NQR_line_MHz": 0.143}, "H7": {"Vzz_1e21_V_per_m2": 2.79, "asymmetry": 0.06, "isotope": "2H", "quadrupole_coupling_size_MHz": 0.193, "highest_NQR_line_MHz": 0.147}, "H8": {"Vzz_1e21_V_per_m2": 2.88, "asymmetry": 0.05, "isotope": "2H", "quadrupole_coupling_size_MHz": 0.199, "highest_NQR_line_MHz": 0.152}, "H9": {"Vzz_1e21_V_per_m2": 2.8, "asymmetry": 0.04, "isotope": "2H", "quadrupole_coupling_size_MHz": 0.193, "highest_NQR_line_MHz": 0.147}, "H10": {"Vzz_1e21_V_per_m2": 2.82, "asymmetry": 0.04, "isotope": "2H", "quadrupole_coupling_size_MHz": 0.195, "highest_NQR_line_MHz": 0.148}, "H11": {"Vzz_1e21_V_per_m2": 2.8, "asymmetry": 0.03, "isotope": "2H", "quadrupole_coupling_size_MHz": 0.193, "highest_NQR_line_MHz": 0.146}, "H12": {"Vzz_1e21_V_per_m2": 3.14, "asymmetry": 0.2, "isotope": "2H", "quadrupole_coupling_size_MHz": 0.217, "highest_NQR_line_MHz": 0.174}, "H13": {"Vzz_1e21_V_per_m2": 2.79, "asymmetry": 0.23, "isotope": "2H", "quadrupole_coupling_size_MHz": 0.193, "highest_NQR_line_MHz": 0.155}, "H14": {"Vzz_1e21_V_per_m2": 2.91, "asymmetry": 0.07, "isotope": "2H", "quadrupole_coupling_size_MHz": 0.201, "highest_NQR_line_MHz": 0.154}, "H15": {"Vzz_1e21_V_per_m2": 2.8, "asymmetry": 0.04, "isotope": "2H", "quadrupole_coupling_size_MHz": 0.194, "highest_NQR_line_MHz": 0.147}, "H16": {"Vzz_1e21_V_per_m2": 2.79, "asymmetry": 0.04, "isotope": "2H", "quadrupole_coupling_size_MHz": 0.193, "highest_NQR_line_MHz": 0.147}, "O": {"Vzz_1e21_V_per_m2": -15.0, "asymmetry": 0.16, "isotope": "17O", "quadrupole_coupling_size_MHz": 9.27, "highest_NQR_line_MHz": 2.77}, "N1": {"Vzz_1e21_V_per_m2": -5.83, "asymmetry": 0.64, "Vzz_axis": "at 85° to the line to its nearest atom, an H", "isotope": "14N", "quadrupole_coupling_size_MHz": 2.88, "highest_NQR_line_MHz": 2.62}, "N2": {"Vzz_1e21_V_per_m2": -6.49, "asymmetry": 0.48, "Vzz_axis": "at 85° to the line to its nearest atom, an H", "isotope": "14N", "quadrupole_coupling_size_MHz": 3.21, "highest_NQR_line_MHz": 2.79}, "S": {"Vzz_1e21_V_per_m2": 20.3, "asymmetry": 0.94, "isotope": "33S", "quadrupole_coupling_size_MHz": 34.0, "highest_NQR_line_MHz": 19.3}}}, "ground_state": {"method": "r²SCAN+rVV10", "program": "dft", "energy_above_hull_meV_per_atom": 155, "magnetic_order": "none"}, "notes_on_the_results": {"notes": ["By Löwdin's projections, N1's p orbital along the axis of Vzz holds 1.53 electrons, and the two across it 1.25 each on average; N2's p orbital along the axis of Vzz holds 1.56 electrons, and the two across it 1.24 each on average. These counts move charge from anions to cations, so they compare only between sites with like neighbours, and to about 0.03 electron. In our tests such counts followed large changes of a gradient, but not always those of about 10%.", "Where the asymmetry is near 1, Vzz's sign and axis say little.", "The remaining notes are on the crystal's structure and ground state.", "Its volume ends 7% smaller than in the measured structure from which it began. The calculation leaves out thermal and zero-point expansion."]}, "run_times": {"this_property": ["r²SCAN+rVV10 single point with electric field gradients (72 atoms, 60 k-points): 36 s on 16 vCPUs (Intel Xeon).", "r²SCAN+rVV10 single point (72 atoms, 60 k-points): 63 s on 16 vCPUs (Intel Xeon).", "Together these used 26 vCPU-minutes."]}}